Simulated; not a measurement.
{"formula": "Ba4TaP4", "space_group": "P4_2/nmc", "property": "magnetic ordering temperature, exchange couplings and magnons", "method": {"name": "r²SCAN linear response, with a classical Monte Carlo", "program": "The DFT code and UppASD 6.0.2"}, "notes": ["The spins are turned slightly, with all the electrons free to relax, and the energy is mapped on E = −Σ J e·e over pairs of unit vectors, so a positive J favours parallel spins.", "The Curie–Weiss temperature is much rougher than an ordering temperature, and can have the wrong sign where couplings compete.", "A coupling's neighbours are the number of such pairs that an atom of its first site has, on average.", "The values leave out spin–orbit coupling.", "The remaining notes are on the crystal's structure and ground state.", "r²SCAN+rVV10 can give a metal moments that are too large, or that the real one lacks, and can choose the wrong order."], "caution": "Some of these results are doubtful; see the notes after them.", "values": {"curie_temperature_K": 53, "mean_field_temperature_K": 86, "curie_weiss_temperature_K": 86, "model_keeps_the_order": true, "magnon_bandwidth_meV": 306, "mean_spins_with_what_they_induce_μB": {"Ba": 0.2, "Ta": 0.14}, "chief_couplings": [{"pair": "Ba–Ta", "distance_Å": 3.41, "neighbours": 1, "J_meV": 1.47}, {"pair": "Ba–Ta", "distance_Å": 5.17, "neighbours": 2, "J_meV": 0.59}, {"pair": "Ba–Ta", "distance_Å": 6.99, "neighbours": 1, "J_meV": 0.48}, {"pair": "Ba–Ba", "distance_Å": 4.04, "neighbours": 1, "J_meV": 5.93}, {"pair": "Ba–Ba", "distance_Å": 4.35, "neighbours": 2, "J_meV": 0.34}, {"pair": "Ba–Ba", "distance_Å": 4.44, "neighbours": 4, "J_meV": 3.08}, {"pair": "Ba–Ba", "distance_Å": 4.76, "neighbours": 2, "J_meV": 0.69}]}, "structure": {"origin_choice": 2, "cell": {"a": 9.214, "c": 6.798}, "sites": [["Ba", "8g", 0.25, 0.0307, 0.5772], ["Ta", "2a", 0.75, 0.25, 0.75], ["P", "8g", 0.25, 0.5338, 0.0535]], "relaxed_in": "r²SCAN+rVV10", "starting_structure": "a calculated one from the Alexandria database"}, "ground_state": {"method": "r²SCAN+rVV10", "program": "dft", "energy_above_hull_meV_per_atom": 70, "magnetic_order": "ferromagnetic"}, "notes_on_the_results": {"notes": ["No d or f shell in it has a moment of over 0.25 μB, so the model takes the atoms with the largest moments for its spins. Such moments needn't act as rigid spins, so its temperatures may be far off.", "In this calculation it is a metal.", "All of one atom's couplings add up to: Ba +23.1, Ta +18.1 meV. The model fades them out between 12 and 24 Å, and each sum is of the faded ones, though the chief couplings are given whole. Couplings that aren't listed change these sums markedly.", "In the model this order is stable against every small turn, so no spiral, canting or other order lies lower.", "Moments this small change their size as they turn, which the model leaves out, so the temperatures may be wrong by a factor of two or more.", "The magnons are from linear spin-wave theory without anisotropy, and the long waves depend too much on distant couplings to be settled. The higher magnons would be broadened by the electrons' spin flips. The model holds these small moments at a fixed size, so its magnons may be far off.", "The response is on a k-mesh of 250 points, with a smearing of 0.1 eV.", "A metal's distant couplings converge slowly. In our test on 142 metals of up to 16 atoms, by the force theorem, a k-mesh 1.5 times as fine, with the couplings faded out by 36 Å, changed the mean-field temperature by a median 1%. It changed those stiffnesses and magnon speeds that we would give as values by a median 3%, and one in ten by over 14%, and it reversed the order's stability against small turns in 9 of the metals."]}, "run_times": {"this_property": ["r²SCAN single point (18 atoms, 24 k-points, spin-polarised, light settings): 26 s on 4 vCPUs (Intel Xeon).", "r²SCAN single point with exchange couplings (18 atoms, 250 k-points, spin-polarised): 9.1 min on 16 vCPUs (Intel Xeon).", "UppASD, classical Heisenberg Monte Carlo temperature scan with the model's ground state and spin waves (10 spins and 5,010 couplings per cell, supercells of some thousands of spins): 6.4 min on 2 vCPUs (AMD EPYC).", "Together these used 2.7 vCPU-hours."]}}